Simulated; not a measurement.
{"formula": "Lu2Ge2O7", "space_group": "P-1", "property": "spin–orbit splittings at the band edges", "method": {"name": "r²SCAN with spin–orbit coupling", "program": "dft", "known_error": "In our tests on 11 semiconductors with no atom heavier than tellurium, r²SCAN's split-off energies were typically 5% under the measured ones (in Carrier and Wei, arXiv:cond-mat/0403409), while its gaps are usually too narrow, and its spin splittings have had only one test against measurement (Sakano et al., arXiv:1205.3005)."}, "notes": ["The bands, and so the gap, were made self-consistent with spin–orbit coupling, with no atom moved.", "The crystal has an inversion, which with time reversal keeps every level twofold, so no band's spins are split.", "r²SCAN puts lutetium's filled 4f level too high, so it may form the valence top here or mix into it, where a real crystal's doesn't.", "Coordinates of k are in the reciprocal axes of the conventional cell.", "The remaining notes are on the crystal's structure and ground state.", "The gap in r²SCAN is typically 20 to 30% too narrow, by our tests."], "structure": {"cell": {"a": 6.583, "b": 6.795, "c": 6.824, "alpha": 83.87, "beta": 63.16, "gamma": 82.19}, "sites": [["Lu", "2i", 0.2313, 0.4462, 0.2434], ["Lu", "2i", 0.2447, 0.8444, 0.8366], ["Ge", "2i", 0.2302, 0.9387, 0.3514], ["Ge", "2i", 0.298, 0.3336, 0.7299], ["O", "2i", 0.0385, 0.9008, 0.6403], ["O", "2i", 0.1369, 0.1613, 0.9271], ["O", "2i", 0.1435, 0.4632, 0.5959], ["O", "2i", 0.2555, 0.7657, 0.1692], ["O", "2i", 0.3516, 0.5114, 0.87], ["O", "2i", 0.3921, 0.1442, 0.2453], ["O", "2i", 0.4481, 0.7937, 0.4518]], "relaxed_in": "r²SCAN", "starting_structure": "a calculated one from the Open Quantum Materials Database"}, "values": {"r²SCAN_gap_without_the_coupling_eV": 4.15, "r²SCAN_gap_with_the_coupling_eV": 4.14, "valence_top_at": "near k = (−0.23, 0.13, 0.35)", "conduction_bottom_at": "Γ", "valence_spin_splitting_meV": 0, "valence_spin_splitting_coefficient_α_eV_Å": 0, "conduction_spin_splitting_meV": 0, "conduction_spin_splitting_coefficient_α_eV_Å": 0}, "ground_state": {"method": "r²SCAN", "program": "dft", "energy_above_hull_meV_per_atom": 46, "magnetic_order": "none"}, "notes_on_the_results": {"notes": ["Without the coupling, neither edge is a threefold level that lies clear of the other bands, so no split-off energy is given.", "The remaining notes are on the crystal's structure and ground state.", "The crystal's relaxation began in space group P1 with 22 atoms in the primitive cell, and ended within 0.03 Å of the higher symmetry of space group P-1.", "The crystal lies 46 meV per atom above another structure of this formula, one built by analogy with a form of Ho₂Ge₂O₇, in space group Fd-3m.", "Another structure of this formula, a measured one (COD 1563634) in space group P4_12_12, lies 28 meV per atom below the crystal."]}, "run_times": {"this_property": ["r²SCAN+SOC single point with band energies (22 atoms, 36 k-points, with a search for the band edges over many further k-points): 25 s on 16 vCPUs (AMD EPYC)."]}}